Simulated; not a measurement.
{"formula": "CaNi2Si3", "space_group": "Cmcm", "property": "plasma frequency and Fermi velocity", "method": {"name": "r²SCAN", "program": "The DFT code and BoltzTraP2 26.3.1", "known_error": "In our tests on 28 metals, its plasma frequencies missed the measured ones by 13% in the median and were mostly too high, most of all in the magnets Fe and FeSn, at 1.7 and 2.6 times the measured."}, "notes": ["BoltzTraP2 interpolated the bands from 1358 irreducible k-points. The sums over the Fermi surface are at 300 K, without spin–orbit coupling. The plasma frequency is Drude's, unscreened. All electrons are taken to have one mean free path λ, which isn't calculated. Correlations that make electrons heavier are left out."], "values": {"plasma_frequency_eV": 2.3, "rms_fermi_velocity_1e5_m_per_s": 3.69, "resistivity_times_mean_free_path_1e-16_ohm_m2": 37.1, "lowest_plasma_frequency_eV": 1.89, "highest_plasma_frequency_eV": 2.57, "resistivity_times_mean_free_path_along_best_axis_1e-16_ohm_m2": 32.7, "resistivity_times_mean_free_path_along_worst_axis_1e-16_ohm_m2": 50.2}, "structure": {"cell": {"a": 9.717, "b": 7.402, "c": 4.894}, "sites": [["Ca", "4c", 0, 0.1568, 0.25], ["Ni", "8e", 0.3057, 0, 0], ["Si", "4c", 0, 0.5803, 0.25], ["Si", "8g", 0.1949, 0.7806, 0.25]], "relaxed_in": "r²SCAN", "starting_structure": "a calculated one from the Alexandria database"}, "ground_state": {"method": "r²SCAN", "program": "dft", "energy_above_hull_meV_per_atom": 71, "magnetic_order": "none"}, "notes_on_the_results": {"notes": ["The plasma frequency is 2.57 eV along c, 2.38 along a and 1.89 along b, with a root mean square of 2.30. On their own k-mesh, these sums have 0.22 states per eV and atom at the Fermi level.", "The resistivity times λ is 32.7 × 10⁻¹⁶ Ω m² along c, 33.1 along a and 50.2 along b, with a harmonic mean of 37.1.", "The remaining notes are on the crystal's structure and ground state.", "Another structure of this formula, one from Alexandria in space group C2/m, lies 16 meV per atom below the crystal."]}, "run_times": {"this_property": ["r²SCAN single point with band energies, 7 runs (12 atoms, 240 k-points): from 12 s (bands at 539 k-points) to 44 s (bands at 320 k-points) on 16 vCPUs (Intel Xeon), summing to 2.5 min.", "BoltzTraP2, band interpolation and Boltzmann transport, 4 runs (12 atoms, 5 bands): from 3 s (200 irreducible k-points) to 12 s (1,358 irreducible k-points) on 4 vCPUs (AMD EPYC), summing to 24 s.", "Together these used 42 vCPU-minutes."]}}